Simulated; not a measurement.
{"formula": "Tl3Cr2HfS6", "space_group": "C2/m", "property": "band gap", "method": {"name": "HSE06, without phonons or spin–orbit coupling", "program": "dft", "known_error": "In our tests HSE06 left no gap in two magnets that are measured to have one of about 1 eV or more."}, "notes": ["The calculation keeps the crystal's symmetry, so it could miss a gap that needs orbitals or charges to order, or atoms to pair.", "The remaining notes are on the crystal's structure and ground state.", "A non-collinear magnetic order, of which none was calculated, may be lower.", "Without a U, r²SCAN can turn an insulating sulfide or selenide with moments into a metal, as r²SCAN did GaV₄S₈ in our tests, though most such metals had no gap in HSE06 either.", "r²SCAN can give a metal moments that are too large, or that the real one lacks, and can choose the wrong order."], "caution": "The crystal's structure or ground state is in some doubt; see the notes after the results.", "values": {"band_gap_eV": 0.0}, "structure": {"cell": {"a": 6.157, "b": 10.679, "c": 8.324, "beta": 105.32}, "sites": [["Tl", "2a", 0, 0, 0], ["Tl", "4g", 0, 0.3329, 0], ["Cr", "4h", 0, 0.1665, 0.5], ["Hf", "2d", 0, 0.5, 0.5], ["S", "4i", 0.2142, 0, 0.6707], ["S", "8j", 0.2342, 0.3267, 0.6708]], "relaxed_in": "r²SCAN", "starting_structure": "a calculated one from the Alexandria database"}, "ground_state": {"method": "r²SCAN", "program": "dft", "energy_above_hull_meV_per_atom": 12, "band_gap_eV": 0.0, "band_gap_with_spin_orbit_eV": 0.0, "magnetic_order": "ferromagnetic", "kind_of_order_is_decided_in_this_method": false}, "notes_on_the_results": {"notes": ["Neither spin has a gap at the Fermi level in HSE06.", "The remaining notes are on the crystal's structure and ground state.", "The magnetic order is undecided, since the lowest states are too close to rank with confidence."]}, "run_times": {"this_property": ["HSE06 single point with band energies (12 atoms, 75 k-points, bands at 10 k-points, spin-polarised): 39 s on 16 vCPUs (AMD EPYC).", "HSE06 single point with band energies (12 atoms, 75 k-points, bands at 10 k-points, spin-polarised): 57 s on 32 vCPUs (Intel Xeon).", "PBEsol+U single point, 6 runs (12 atoms, 12 k-points, spin-polarised): 9 to 18 s each on 4 vCPUs (Intel Xeon), summing to 72 s.", "PBEsol+U search for the lowest filling of the orbitals (12 atoms, 12 k-points, spin-polarised, light settings): 12 s on 4 vCPUs (Intel Xeon).", "Together these used 46 vCPU-minutes."]}}